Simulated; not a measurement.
{"formula": "CoTaTe2", "space_group": "P3m1", "property": "effective masses", "method": {"name": "r²SCAN+rVV10 without spin–orbit coupling or phonons, as the bare bands' conductivity masses, averaged over each edge's carriers at 300 K", "program": "The DFT code and BoltzTraP2 26.3.1", "known_error": "We have no test on the edges of a gap that may lie between d levels, whose masses depend strongly on the functional."}, "notes": ["A carrier's mass is the harmonic mean over directions.", "The distance to the next band is the least at one k-point, among the states within 0.1 eV of the edge.", "Spin–orbit coupling on its heavy atoms can change the masses markedly.", "Coordinates of k are in the reciprocal axes of the conventional cell.", "The remaining notes are on the crystal's structure and ground state.", "Without spin–orbit coupling, a narrow gap in r²SCAN+rVV10 of a compound of Sb, Te, Hg or Tl can be too wide as well as too narrow.", "With spin–orbit coupling a gap in r²SCAN+rVV10 is usually too narrow, so it needn't be nearer the real one than the gap without."], "caution": "Some of these results are doubtful; see the notes after them.", "values": {"electron_mass_mₑ": 0.93, "electron_masses_by_direction_mₑ": {"in the ab plane": 0.76, "along c": 1.7}, "electron_density_of_states_mass_mₑ": 3.9, "effective_density_of_conduction_states_at_300_K_per_cm3": 1.9e+20, "conduction_bottom_at": "near k = (0, 0.25, 0.4)", "distance_to_the_next_conduction_band_eV": 1.16, "hole_mass_mₑ": 1.3, "hole_masses_by_direction_mₑ": {"in the ab plane": 2.0, "along c": 0.81}, "hole_density_of_states_mass_mₑ": 2.6, "effective_density_of_valence_states_at_300_K_per_cm3": 1e+20, "valence_top_at": "near k = (0.06, 0.01, 0)", "distance_to_the_next_valence_band_eV": 0.08}, "structure": {"cell": {"a": 3.975, "c": 6.916}, "sites": [["Co", "1a", 0, 0, 0], ["Ta", "1b", "1/3", "2/3", 0.1212], ["Te", "1a", 0, 0, 0.364], ["Te", "1c", "2/3", "1/3", 0.831]], "relaxed_in": "r²SCAN+rVV10", "starting_structure": "a calculated one from the Alexandria database"}, "ground_state": {"method": "r²SCAN+rVV10", "program": "dft", "energy_above_hull_meV_per_atom": 0, "magnetic_order": "none"}, "notes_on_the_results": {"notes": ["HSE06 puts the valence top at Γ, so the holes' masses may differ from these."]}, "run_times": {"this_property": ["r²SCAN+rVV10 single point with band energies, 6 runs (4 atoms, 288 k-points): from 6 s (bands at 2 k-points) to 22 s (bands at 320 k-points) on 4 vCPUs (AMD EPYC), summing to 93 s.", "BoltzTraP2, band interpolation and Boltzmann transport (4 atoms, 4 bands, 560 irreducible k-points): 5 s on 4 vCPUs (AMD EPYC).", "Together these used 6.5 vCPU-minutes."]}}